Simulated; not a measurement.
{"formula": "BaClF", "space_group": "P4/nmm", "property": "lattice thermal conductivity", "of": {"temperature_K": 600}, "method": {"name": "the phonons' Boltzmann equation with three-phonon, four-phonon and isotope scattering, and wave-like tunnelling between branches, on forces from r²SCAN", "program": "The DFT code, phono3py 4.13 and FourPhonon 1.3, with our own scripts for the force constants", "known_error": "In our test of r²SCAN near 300 K on 7 crystals with such strongly damped phonons, it was typically a factor of 1.4 from the measured value, and mostly too low."}, "notes": ["The conductivity is a mean over directions, for the perfect lattice as it is at 0 K, whether or not that survives to this temperature.", "The force constants were fitted to the forces in 108 randomly displaced supercells, with Born charges found by perturbation theory with r²SCAN.", "The strongest bonds set the cubic forces' share, which says little of a loosely held atom.", "The carriers' medians are weighted by the heat that each mode carries, and that of the free path needn't be the product of the other two. These medians follow whichever modes still carry the heat, so more scattering can raise them.", "Branches are counted from the lowest at each wavevector.", "The phonons' mesh has 2,025 wavevectors, and a listed mode's share of the heat is that of all its equivalent wavevectors together. The modes nearest Γ also stand for the longer waves that the mesh misses, so their shares, and those of the lowest frequencies, depend on the mesh.", "Tunnelling between branches is in the conductivity, and is left out of the shares of the heat and of the medians.", "Wavevectors q are in the reciprocal axes of the conventional cell.", "The remaining notes are on the crystal's structure and ground state.", "The gap of a halide in r²SCAN is typically 25 to 35% too narrow, by our tests."], "caution": "Some of these results are doubtful; see the notes after them.", "structure": {"origin_choice": 2, "cell": {"a": 4.405, "c": 7.24}, "sites": [["Ba", "2c", 0.25, 0.25, 0.2039], ["Cl", "2c", 0.25, 0.25, 0.6495], ["F", "2a", 0.75, 0.25, 0]], "relaxed_in": "r²SCAN", "starting_structure": "a measured one from the Crystallography Open Database"}, "values": {"conductivity_W_per_m_K": 1.4, "conductivity_by_axis_W_per_m_K": {"a": 1.6, "b": 1.6, "c": 1.1}, "isotopically_pure_conductivity_W_per_m_K": 1.4, "conductivity_in_100_nm_grains_W_per_m_K": 1.2, "conductivity_by_axis_within_one_100_nm_grain_W_per_m_K": {"a": 1.4, "b": 1.4, "c": 0.92}, "frequency_below_which_heat_is_carried_in_100_nm_grains_cm-1": {"50%": 58, "90%": 151}, "percent_of_heat_by_the_lowest_three_branches_in_100_nm_grains": 74, "lattice_thermal_diffusivity_mm2_per_s": 0.82, "isochoric_heat_capacity_MJ_per_m3_K": 1.74, "heat_carriers": {"median_free_path_nm": 6.6, "median_speed_km_per_s": 1.9, "median_lifetime_ps": 3.4, "percent_of_heat_capacity_that_carries_half_the_heat": 2.6}, "frequency_below_which_heat_is_carried_cm-1": {"50%": 52, "90%": 132}, "percent_of_heat_by_frequency_cm-1": {"0 to 25": 21, "25 to 50": 27, "50 to 75": 25, "75 to 100": 12, "100 to 125": 4, "125 to 150": 3, "150 to 175": 1, "175 to 200": 0, "200 to 225": 2, "over 225": 5}, "percent_of_heat_by_branch": {"1": 26, "2": 26, "3": 26, "4": 5, "5": 3, "6": 1, "7 to 18": 12}, "modes_that_carry_the_most_heat": [{"branch": 3, "at": "q = (1/15, 0, 0)", "equivalent_wavevectors": 4, "frequency_cm-1": 21, "speed_km_per_s": 4.1, "lifetime_ps": 28, "percent_of_heat": 3.8}, {"branch": 3, "at": "q = (1/15, 0, 1/9)", "equivalent_wavevectors": 8, "frequency_cm-1": 29, "speed_km_per_s": 3.9, "lifetime_ps": 11, "percent_of_heat": 2.5}, {"branch": 2, "at": "q = (1/15, 1/15, 0)", "equivalent_wavevectors": 4, "frequency_cm-1": 17, "speed_km_per_s": 2.3, "lifetime_ps": 62, "percent_of_heat": 2.4}, {"branch": 1, "at": "q = (1/15, 0, 1/9)", "equivalent_wavevectors": 8, "frequency_cm-1": 14, "speed_km_per_s": 1.9, "lifetime_ps": 38, "percent_of_heat": 2.1}, {"branch": 3, "at": "q = (0, 0, 1/9)", "equivalent_wavevectors": 2, "frequency_cm-1": 20, "speed_km_per_s": 3.8, "lifetime_ps": 28, "percent_of_heat": 1.7}, {"branch": 2, "at": "q = (1/15, 1/15, 1/9)", "equivalent_wavevectors": 8, "frequency_cm-1": 20, "speed_km_per_s": 2.3, "lifetime_ps": 25, "percent_of_heat": 1.7}, {"branch": 1, "at": "q = (1/15, 0, 0)", "equivalent_wavevectors": 4, "frequency_cm-1": 11, "speed_km_per_s": 2.2, "lifetime_ps": 43, "percent_of_heat": 1.7}, {"branch": 3, "at": "q = (2/15, 1/15, 1/9)", "equivalent_wavevectors": 16, "frequency_cm-1": 49, "speed_km_per_s": 3.6, "lifetime_ps": 4.4, "percent_of_heat": 1.3}], "heat_capacity_weighted_anharmonic_linewidth_percent_of_frequency": 6.2, "that_linewidth_without_four_phonon_scattering_percent": 3.9, "cubic_forces_at_classical_thermal_displacements_percent_of_harmonic": 29, "four_phonon_percent_of_heat_carrying_phonons_scattering": 15, "tunnelling_percent_of_conductivity": 11}, "ground_state": {"method": "r²SCAN", "program": "dft", "energy_above_hull_meV_per_atom": 0, "magnetic_order": "none"}, "notes_on_the_results": {"notes": ["The conductivity would be 18% higher without four-phonon scattering, and 1% lower in the relaxation-time approximation.", "Our own correction for the longest sound waves, which phono3py's mesh samples poorly, gives 8% of the conductivity.", "The grains' walls are taken to scatter every phonon. The conductivity in grains includes 0.15 W/(m K) of tunnelling, which was calculated again with the walls' scattering added to the modes' widths. The values by axis within one grain include tunnelling.", "Tunnelling isn't calculated again for the mean values without four-phonon scattering and with one isotope of each element, but is held at 0.15 W/(m K).", "By the fitted force constants, the lowest optical mode at Γ is 82 cm⁻¹, moving the atoms mostly perpendicular to c, with 91% of its kinetic energy on Ba; and the lowest mode of the waves that double the cell, at Z, is 36 cm⁻¹, moving the atoms mostly perpendicular to c, with 81% of its kinetic energy on Ba and 11% on F. Under 40 cm⁻¹ the fit can be off by tens of cm⁻¹, and can hide a weak instability. A mode can be low because its atoms are heavy, so these shares needn't show which atom is held most loosely.", "At 600 K its phonons are strongly damped. Heat then also shifts their frequencies, which is left out, and can change the value by a third or more.", "A separate calculation of its harmonic spectrum, by frozen waves, found no imaginary mode at its own wavevectors."]}, "run_times": {"this_property": ["Drawing of randomly displaced supercells: 1 s on 4 vCPUs (Intel Xeon).", "r²SCAN single point, 112 runs: from 7 s (18 atoms, 2×2×2 k-mesh) to 18 s (30 atoms, 2×2×2 k-mesh) on 4 vCPUs (AMD EPYC), summing to 20 min.", "r²SCAN DFPT permittivity and Born charges with their ground state (6 atoms, 64 k-points, further k-points of its own for the field's response): 13 s on 4 vCPUs (AMD EPYC).", "phono3py and FourPhonon, phonon Boltzmann transport with three-phonon scattering and randomly sampled four-phonon processes, after a fit of force constants to given forces (6 atoms, 2,025 three-phonon q-points): 5.6 min on 16 vCPUs (AMD EPYC).", "Together these used 2.9 vCPU-hours."]}}